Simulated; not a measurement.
{"formula": "Ca3Fe4V6O24", "space_group": "P-1", "property": "surface energy and band edges", "of": {"face": "(0 0 1)", "termination": "FeO2, with V at 0.96 Å beneath it as cut"}, "method": {"name": "r²SCAN+U (U = 2.5 eV on Fe and 1 eV on V) on a slab, with HSE06 for the band edges that are marked so", "program": "dft", "known_error": "Magnets with a gap are untested, and on ten faces of other crystals ionisation energies were on average 0.8 eV too low in r²SCAN and 0.4 eV off in HSE06, and up to 1.7 and 1.1 too low. No slab in those tests had a U."}, "notes": ["The slab was started in the crystal's magnetic order, and no other was tried at the face.", "The band edges are the crystal's own, and leave out the face's states in the gap.", "The moments are sizes, for each element's outermost atoms, however deep those lie. Each is within a sphere whose radius is about 0.4 of its atom's shortest bond, so a change in that bond at the face changes the value by that alone.", "The cut breaks 7.2 Fe–O (2.00 to 2.15 Å) and 3.6 Ca–O (2.34 Å) bonds per nm², for the two new faces together.", "With a U, the d or f electrons at a face may have several states, and no other was sought.", "The slab is bare and stoichiometric. A learned potential (PET-OMat) chose its cut and starting positions, from which r²SCAN+U relaxed it, with its middle held. A reconstruction may have been missed.", "The remaining notes are on the crystal's structure and ground state.", "In our tests on oxides, the gap in r²SCAN with a U missed measured ones by 0.5 eV on average, and was about as often too wide as too narrow.", "r²SCAN+U can choose the wrong magnetic order, or give one to a crystal that really has none."], "caution": "Some of these results are doubtful; see the notes after them.", "structure": {"cell": {"a": 6.768, "b": 8.535, "c": 9.957, "alpha": 106.28, "beta": 105.99, "gamma": 104.67}, "sites": [["Ca", "1a", 0, 0, 0], ["Ca", "2i", 0.2992, 0.8145, 0.2971], ["Fe", "2i", 0.0462, 0.7063, 0.5257], ["Fe", "2i", 0.3743, 0.4568, 0.1028], ["V", "2i", 0.1141, 0.5948, 0.8349], ["V", "2i", 0.2052, 0.1592, 0.7584], ["V", "2i", 0.394, 0.249, 0.3659], ["O", "2i", 0.0073, 0.2099, 0.6448], ["O", "2i", 0.0752, 0.552, 0.6445], ["O", "2i", 0.1247, 0.5196, 0.1506], ["O", "2i", 0.1647, 0.8014, 0.923], ["O", "2i", 0.1765, 0.9486, 0.6834], ["O", "2i", 0.2028, 0.217, 0.9397], ["O", "2i", 0.2433, 0.313, 0.466], ["O", "2i", 0.2384, 0.0412, 0.2419], ["O", "2i", 0.3348, 0.5398, 0.9254], ["O", "2i", 0.3621, 0.7571, 0.519], ["O", "2i", 0.4311, 0.368, 0.2579], ["O", "2i", 0.4536, 0.2839, 0.7687]], "relaxed_in": "r²SCAN+U (U = 2.5 eV on Fe and 1 eV on V)", "starting_structure": "a calculated one from the Materials Project", "slab": {"atoms": 111, "thickness_A": 26.6, "surface_cell": {"a": 6.77, "b": 8.54, "gamma": 104.7}}}, "values": {"surface_energy_J_per_m2": 0.5, "ionisation_energy_eV": 7.62, "electron_affinity_eV": 4.88, "ionisation_energy_hse06_eV": 8.35, "electron_affinity_hse06_eV": 4.6, "gap_at_face_eV": 2.25, "filled_surface_states_above_valence_top_eV": 0.49, "tensile_surface_stress_averaged_over_directions_N_per_m": -0.5, "outer_atoms_move_out_from_slab_middle_A": {"O": {"least": -0.01, "greatest": 0.18}, "Fe": -0.4}, "moment_within_spheres_of_topmost_atoms_μB": {"Fe": 3.77}, "their_moment_within_spheres_in_the_crystal_μB": {"Fe": 3.98}}, "ground_state": {"method": "r²SCAN+U", "program": "dft", "energy_above_hull_meV_per_atom": 14, "magnetic_order": "antiferromagnetic"}, "notes_on_the_results": {"notes": ["The surface stress isn't converged with thickness: a thinner slab gives -0.1 N/m."]}, "run_times": {"this_property": ["The learned potential PET-OMat, first guess at the structure, which DFT may not use (37 atoms): 10 s on 4 vCPUs (Intel Xeon).", "The learned potential PET-OMat, screening and relaxations of candidate slabs, 5 runs: from 8 s (at most 96 atoms) to 14 min (at most 200 atoms, 9 faces) on 16 vCPUs (AMD EPYC), summing to 30 min.", "r²SCAN+U relaxation in a fixed cell, 5 runs (spin-polarised, cell with vacuum): from 83 s (74 atoms, 6 k-points, 6 steps) to 3.5 min (148 atoms, 3 k-points, 5 steps) on 16 vCPUs (AMD EPYC), summing to 12 min.", "r²SCAN+U relaxation in a fixed cell (222 atoms, 3 k-points, spin-polarised, cell with vacuum, 8 steps): 9.2 min on 32 vCPUs (Intel Xeon).", "r²SCAN+U single point, 11 runs (spin-polarised): from 23 s (74 atoms, 4 k-points, cell with vacuum) to 3.5 min (222 atoms, 3 k-points, cell with vacuum) on 16 vCPUs (AMD EPYC), summing to 15 min.", "r²SCAN+U single point with band energies, 4 runs (spin-polarised): from 16 s (37 atoms, 18 k-points, bands at 1 k-point) to 29 min (222 atoms, 3 k-points, bands at 11 k-points, cell with vacuum) on 16 vCPUs, summing to 37 min.", "HSE06 single point with band energies (37 atoms, 18 k-points, bands at 6 k-points, spin-polarised): 2.4 min on 32 vCPUs (AMD EPYC).", "HSE06 single point, 2 runs (74 atoms, 4 k-points, spin-polarised, cell with vacuum): 2.4 to 2.9 min each on 16 vCPUs (AMD EPYC).", "Together these used 33 vCPU-hours.", "These runs were for 3 cuts of its faces together."]}}